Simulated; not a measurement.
{"formula": "AuAlTe2", "space_group": "P4_2/m", "property": "point defect", "of": {"defect": "Al on Te's site"}, "method": {"name": "DD-RSH-CAM supercell at one k-point, with the atoms held where r²SCAN+rVV10 left them after a search in PBEsol, and corrected for its size", "program": "VASP 6.6.1, with our DFT code for the band gap and the permittivities, and pydefect 0.10.1 for the correction"}, "notes": ["Charges from +3 to −3 were calculated, in a supercell of 48 atoms whose images lie 11.1 Å apart. There, at one mean-value k-point, away from Γ, VASP relaxed 23 defect structures with PBEsol, and then, with r²SCAN+rVV10, the best at each charge that the defect held. A relaxation stops, often at its first step in the second functional, once it is predicted to gain under 4 meV more in the first or 8 meV in the second, and that gain is counted. One that runs out of steps may have up to 50 meV left. The size correction (after Kumagai and Oba) uses a static permittivity of 7.0 to 8.6 by axis.", "The remaining notes are on the crystal's structure and ground state.", "The gap in r²SCAN+rVV10 is typically 20 to 30% too narrow, by our tests."], "caution": "Some of these results are doubtful; see the notes after them.", "values": {"host_band_gap_eV": 2.81, "stable_charges": [3, 1, -1, -3], "further_charges_may_be_stable": true, "transition_levels": [{"charges": "+3/+1", "above_valence_band_eV": 0.29, "below_conduction_band_eV": 2.51}, {"charges": "+1/-1", "above_valence_band_eV": 1.41, "below_conduction_band_eV": 1.4}, {"charges": "-1/-3", "above_valence_band_eV": 2.61, "below_conduction_band_eV": 0.2}]}, "structure": {"cell": {"a": 6.32, "c": 6.654}, "sites": [["Au", "2c", 0, 0.5, 0], ["Al", "2e", 0, 0, 0.25], ["Te", "4j", 0.2675, 0.19, 0]], "relaxed_in": "r²SCAN+rVV10", "starting_structure": "a calculated one from the Alexandria database"}, "ground_state": {"method": "r²SCAN+rVV10", "program": "our DFT code", "energy_above_hull_meV_per_atom": 64, "magnetic_order": "none"}, "notes_on_the_results": {"notes": ["From another starting structure this defect rearranged the whole cell, so a lower form exists, its energies are upper limits, and its levels may be wrong.", "VASP then ran DD-RSH-CAM on seven of the defect's structures and on the perfect cell, with the atoms held. Those are the states that were stable in r²SCAN or might become so, and the hybrid hasn't tested any other charge. The valence-band top is the perfect cell's highest level, moved by r²SCAN's step from its k-point to the true top, and the gap of 2.8 eV is DD-RSH-CAM's by our DFT code. These values leave out spin–orbit coupling, which narrows the ground state's gap by 0.07 eV. DD-RSH-CAM's share of exact exchange falls from 100% at short range to 16% at long range, which is the inverse of the crystal's electronic permittivity, and is half way between at 0.4 Å. Where a band edge is made of d levels whose shell isn't full, DD-RSH-CAM's gap can be far too wide: by 1 to 3 eV in the monoxides from MnO to NiO (Liu et al., 2020, J. Phys.: Condens. Matter 32, 015502). In our tests it is 0.7 eV too wide in TiO₂, whose shell is empty, and in LiCoO₂, whose cobalt has no moment, it is 6.5 eV where HSE06 gives 4.2.", "As the Fermi level rises through the gap, the defect's charge goes from +3 to +1, then −1, then −3. (+3/+1) lies 0.29 eV above the valence-band top and 2.51 eV below the conduction-band bottom. It takes more than one electron at once, but there the charge +2 lies 0.10 eV higher, so near that a negative U isn't shown. (+1/−1) lies 1.41 eV above the valence-band top and 1.40 eV below the conduction-band bottom. It takes more than one electron at once (negative U), and there the charge 0 lies 0.17 eV higher. (−1/−3) lies 2.61 eV above the valence-band top and 0.20 eV below the conduction-band bottom. It takes more than one electron at once, but there the charge −2 lies 0.03 eV higher, so near that a negative U isn't shown.", "Counting from the valence-band top, the study from r²SCAN+rVV10's energies, in HSE06's gap of 2.4 eV, has (+3/+1) at 0.14 eV; (+1/−1) at 1.15 eV; (−1/−2) at 2.13 eV; (−2/−3) at 2.18 eV. That puts (+3/+1) 2.28 eV, (+1/−1) 1.27 eV, (−1/−2) 0.29 eV and (−2/−3) 0.24 eV below HSE06's conduction-band bottom.", "At a charge of −3, it has 4 Au at 2.46 to 2.56 Å and 2 Al at 2.77 to 2.95 Å, where Te had 1 Au at 2.59 Å and 2 Al at 2.66 Å, and lies 0.9 Å off the site, and 3 Au atoms have moved 1.3 to 1.7 Å towards the defect's site. At a charge of −1, it has 3 Au at 2.40 to 2.47 Å and 2 Al at 2.90 Å, where Te had 1 Au at 2.59 Å and 2 Al at 2.66 Å, and lies 0.7 Å off the site, and 2 Au atoms have moved 1.5 Å towards the defect's site. At a charge of +1, it has 3 Au at 2.52 Å, where Te had 1 Au at 2.59 Å and 2 Al at 2.66 Å (of which 2 Al are now 3.52 Å away), and lies 0.4 Å off the site, and 3 Au atoms have moved 1.1 to 1.3 Å off their sites. At a charge of +3, it has 4 Au at 2.54 to 2.58 Å, where Te had 1 Au at 2.59 Å and 2 Al at 2.66 Å (of which 2 Al are now 3.12 Å away), and lies 2.0 Å off the site, and 3 Au atoms have moved 1.5 to 1.8 Å off their sites.", "At a charge of +2, +1 and −1 at least one starting structure didn't settle, or rearranged the whole cell, and is left out. That near the valence-band top, and at so high a charge, (+3/+1) may not lie in the gap at all, given the error of the correction for the cell's size. That near the conduction-band bottom, and at so high a charge, (−1/−3) may not lie in the gap at all, given the error of the correction for the cell's size.", "No charge more positive than +3 was calculated, though it may reach one, so a level may be missing. At a charge of +3 it has moved so far that it is really an interstitial beside a vacancy. Only the nearest neighbours are listed, so longer bonds may be left out.", "The remaining notes are on the crystal's structure and ground state.", "Another structure of this formula, one from OQMD in space group Ibam, lies 56 meV per atom below the crystal."], "on_the_method": {"known_error": "This sort of defect wasn't checked systematically, but donors' levels deeper than 0.1 eV were 0.4 eV from measured ones on average, and anion vacancies' 0.2 eV."}}, "run_times": {"this_property": ["Our DFT code, r²SCAN DFPT permittivity and Born charges with their ground state (8 atoms, 54 k-points, further k-points of its own for the field's response): 19 s on 16 vCPUs (Intel Xeon).", "Our DFT code, RPA@r²SCAN dielectric matrix at one q-point with its ground state (8 atoms, 2 k-points, 1,109 empty bands, 150 eV screening cutoff): 24 s on 16 vCPUs (Intel Xeon).", "Our DFT code, DD-RSH-CAM single point (8 atoms, 32 k-points): 21 s on 16 vCPUs (Intel Xeon).", "Our DFT code, DD-RSH-CAM's screened stand-in single point with band energies (8 atoms, 32 k-points, bands at 1 k-point): 41 s on 16 vCPUs (Intel Xeon).", "Our DFT code, r²SCAN single point, 2 runs (8 atoms): 6 s (36 k-points) and 13 s (144 k-points) on 4 vCPUs (AMD EPYC).", "Our DFT code, r²SCAN single point with band energies, 5 runs (8 atoms): from 7 s (36 k-points, bands at 15 k-points) to 17 s (5×5×5 k-mesh, bands at 4 k-points) on 4 vCPUs, summing to 57 s.", "Our DFT code, HSE06 single point with band energies (8 atoms, 32 k-points, bands at 1 k-point): 31 s on 16 vCPUs (AMD EPYC).", "Our DFT code, r²SCAN DFPT Γ-point phonons, permittivity and Born charges with their ground state (8 atoms, 54 k-points, further k-points of its own for the field's response): 28 s on 16 vCPUs (AMD EPYC).", "pydefect, finite-size charge corrections, 32 runs: 2 to 4 s each on 4 vCPUs (AMD EPYC), summing to 76 s.", "Its runs, timed or not, include those on the perfect crystal, and the semilocal search for the defect's structures."]}}